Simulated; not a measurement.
{"formula": "CaSc2S4", "space_group": "Pnma", "property": "point defect", "of": {"defect": "interstitial H"}, "method": {"name": "DD-RSH-CAM supercell at one k-point, with the atoms held where r²SCAN left them after a search in PBEsol, and corrected for its size", "program": "VASP 6.6.1, with our DFT code for the band gap and the permittivities, and pydefect 0.10.1 for the correction", "known_error": "Hydrogen's levels were 0.13 eV from measured ones on average in eight semiconductors."}, "notes": ["Charges from +1 to −1 were calculated, in a supercell of 84 atoms whose images lie 11.2 Å apart. There, at one mean-value k-point, away from Γ, VASP relaxed eleven defect structures with PBEsol, and then, with r²SCAN, the best at each charge that the defect held. A relaxation stops, often at its first step in the second functional, once it is predicted to gain under 4 meV more in the first or 8 meV in the second, and that gain is counted. One that runs out of steps may have up to 50 meV left. The size correction (after Kumagai and Oba) uses a static permittivity of 17.9 to 20.0 by axis.", "Only its likeliest places were calculated, so a lower one may have been missed. Only the nearest neighbours are listed, so longer bonds may be left out.", "The remaining notes are on the crystal's structure and ground state.", "The gap in r²SCAN is typically 20 to 30% too narrow, by our tests."], "values": {"host_band_gap_eV": 2.67, "stable_charges": [1, -1], "transition_levels": [{"charges": "+1/-1", "above_valence_band_eV": 2.11, "below_conduction_band_eV": 0.56}]}, "structure": {"cell": {"a": 11.541, "b": 3.735, "c": 13.491}, "sites": [["Ca", "4c", 0.2399, 0.25, 0.1668], ["Sc", "4c", 0.0574, 0.25, 0.3879], ["Sc", "4c", 0.0857, 0.25, 0.9033], ["S", "4c", 0.0916, 0.25, 0.5748], ["S", "4c", 0.298, 0.25, 0.831], ["S", "4c", 0.3747, 0.25, 0.533], ["S", "4c", 0.4668, 0.25, 0.285]], "relaxed_in": "r²SCAN", "starting_structure": "a measured one from the Crystallography Open Database"}, "ground_state": {"method": "r²SCAN", "program": "our DFT code", "energy_above_hull_meV_per_atom": 0, "magnetic_order": "none"}, "notes_on_the_results": {"notes": ["VASP then ran DD-RSH-CAM on three of the defect's structures and on the perfect cell, with the atoms held. Those are the states that were stable in r²SCAN or might become so, and the hybrid hasn't tested any other charge. The valence-band top is the perfect cell's highest level, moved by r²SCAN's step from its k-point to the true top, and the gap of 2.7 eV is DD-RSH-CAM's by our DFT code. DD-RSH-CAM's share of exact exchange falls from 100% at short range to 15% at long range, which is the inverse of the crystal's electronic permittivity, and is half way between at 0.4 Å.", "As the Fermi level rises through the gap, the defect's charge goes from +1 to −1. (+1/−1) lies 2.11 eV above the valence-band top and 0.56 eV below the conduction-band bottom. It takes more than one electron at once (negative U), and there the charge 0 lies 0.53 eV higher by a hydrogen-like estimate.", "Counting from the valence-band top, the study from r²SCAN's energies, in HSE06's gap of 2.3 eV, has (+1/−1) at 1.79 eV. That puts (+1/−1) 0.48 eV below HSE06's conduction-band bottom.", "At a charge of +1, it has 1 S at 1.38 Å. At a charge of −1, it has 2 Sc at 1.93 Å."]}, "run_times": {"this_property": ["Our DFT code, r²SCAN DFPT permittivity and Born charges with their ground state (28 atoms, 24 k-points, further k-points of its own for the field's response): 79 s on 16 vCPUs (AMD EPYC).", "Our DFT code, RPA@r²SCAN dielectric matrix at one q-point with its ground state (28 atoms, 3 k-points, 2,426 empty bands, 100 eV screening cutoff): 5.0 min on 16 vCPUs (Intel Xeon).", "Our DFT code, DD-RSH-CAM single point (28 atoms, 24 k-points): 3.1 min on 32 vCPUs (AMD EPYC).", "Our DFT code, DD-RSH-CAM's screened stand-in single point with band energies (28 atoms, 24 k-points, bands at 2 k-points): 4.2 min on 32 vCPUs (AMD EPYC).", "Our DFT code, r²SCAN single point (28 atoms, 20 k-points): 19 s on 4 vCPUs (Intel Xeon 6975P-C).", "Our DFT code, HSE06 single point with band energies (28 atoms, 24 k-points, bands at 2 k-points): 3.5 min on 32 vCPUs (AMD EPYC).", "Our DFT code, r²SCAN single point with band energies (28 atoms, 48 k-points, bands at 4 k-points): 11 s on 16 vCPUs (AMD EPYC).", "Our DFT code, r²SCAN DFPT Γ-point phonons, permittivity and Born charges with their ground state (28 atoms, 24 k-points, further k-points of its own for the field's response): 3.0 min on 16 vCPUs (AMD EPYC).", "pydefect, finite-size charge corrections, 13 runs: 2 s each on 4 vCPUs, summing to 26 s.", "Its runs, timed or not, include those on the perfect crystal, and the semilocal search for the defect's structures."]}}